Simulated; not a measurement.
{"material": "amorphous Al₆₂Si₃₈ oxide", "nominal_atomic_percent": {"Al": 23.05, "O": 62.83, "Si": 14.13}, "how_its_cells_were_made": "The learned potential PET-MAD-S 1.6 cooled 6 melts of about 100 atoms (starting temperature 3500 to 4000 K) at 78 to 89 K/ps, with its pressure corrected to DFT's, to 45% of their starting temperature, and then to 300 K in a few ps. VASP, in r²SCAN+rVV10 without spin, then relaxed each glass's atoms and volume at 0 K. Springs kept the hot anions from pairing. So fast a quench leaves more disorder than a real glass has, and the composition may really crystallise or unmix.", "cell": "Number 2 of 6. One cell's values scatter about the glass's.", "atoms_in_the_cell": {"Al": 24, "O": 64, "Si": 14}, "structure": {"method": "A learned potential's quench, last relaxed in r²SCAN+rVV10 by our DFT code.", "cubic_cell_side_angstrom": 10.672, "positions_angstrom": {"Al": [[7.2, 10.23, 0.37], [5.5, 8.15, 0.14], [1.87, 6.89, 4.39], [5.8, 5.53, 5.96], [2.99, 9.07, 7.91], [0.35, 3.48, 8.27], [9.86, 2.06, 6.16], [5.65, 9.53, 5.7], [0.91, 0.6, 9.63], [8.37, 4.32, 10.16], [8.43, 9.62, 5.71], [1.55, 3.99, 5.26], [9.84, 5.87, 2.93], [3.68, 10.03, 10.65], [1.73, 6.07, 7.48], [3.33, 6.74, 10.02], [3.11, 1.69, 3.63], [8.53, 7.19, 0.61], [1.03, 0.18, 1.72], [7.65, 3.84, 7.63], [8.42, 1.18, 8.39], [2.96, 3.1, 8.73], [5.62, 10.61, 8.82], [5.86, 5.73, 1.1]], "O": [[9.17, 7.47, 2.22], [1.41, 9.86, 8.16], [8.12, 0.53, 1.45], [0.47, 9.41, 2.44], [9.81, 2.55, 2.22], [10.41, 5.27, 1.46], [3.84, 10.17, 8.93], [10.49, 4.33, 9.8], [4.52, 4.43, 6.24], [0.07, 6.49, 7.67], [4.98, 4.79, 2.24], [10.05, 0.33, 8.66], [7.64, 5.59, 0.63], [0.23, 7.06, 3.75], [7.34, 8.44, 0.38], [2.13, 0.06, 0.33], [9.3, 2.74, 7.85], [4.13, 3.75, 9.83], [3.61, 8.3, 0.14], [1.92, 8.49, 5.05], [7.4, 0.12, 9.37], [1.95, 4.47, 8.15], [5.86, 8.64, 8.84], [9.82, 9.08, 6.71], [1.97, 5.88, 10.6], [5.79, 0.06, 7.07], [9.77, 6.97, 10.11], [5.57, 7.33, 1.99], [9.11, 9.2, 4.17], [3.24, 6.78, 3.34], [5.26, 1.49, 9.6], [1.45, 3.52, 1.06], [1.51, 1.61, 2.74], [8.69, 5.07, 3.85], [3.89, 9.31, 6.37], [6.84, 10.63, 4.92], [0.84, 4.05, 3.65], [10.54, 0.81, 0.52], [5.08, 6.39, 10.35], [4.41, 2.18, 2.65], [2.83, 7.28, 8.28], [6.14, 3.05, 0.87], [5.43, 2.01, 5.42], [8.75, 2.59, 4.95], [8.68, 2.57, 10.48], [0.33, 0.73, 6.21], [4.68, 8.74, 4.19], [6.78, 3.83, 9.27], [6.75, 3.33, 3.45], [3.08, 0.08, 4.17], [8.59, 5.16, 8.5], [6.98, 8.53, 6.32], [6.96, 2.22, 7.42], [6.0, 6.41, 7.42], [5.41, 10.0, 0.46], [1.42, 2.17, 9.03], [7.28, 4.47, 5.94], [8.38, 0.59, 6.6], [0.41, 3.39, 6.4], [2.94, 2.87, 4.96], [3.63, 2.23, 7.4], [1.9, 5.7, 5.69], [8.26, 7.64, 8.26], [5.7, 6.41, 4.49]], "Si": [[9.18, 1.64, 1.01], [4.23, 2.88, 6.08], [0.81, 4.87, 0.33], [6.75, 7.77, 7.78], [10.09, 8.47, 3.19], [9.44, 6.6, 8.58], [3.23, 9.34, 4.85], [0.04, 10.24, 7.29], [6.68, 1.14, 6.17], [7.89, 3.85, 4.47], [5.53, 3.28, 2.38], [0.69, 3.04, 2.4], [4.8, 7.18, 3.43], [5.54, 2.98, 10.01]]}}, "density": {"method": "The volume that VASP's r²SCAN+rVV10 gave after the learned potential's quench.", "known_error": "It was 4% from the measured density (root mean square) in 45 oxide glasses and dense films.", "g_per_cm3": 2.82}, "thermal_conductivity": {"method": "Calculated by the harmonic theory of Allen and Feldman, in r²SCAN+rVV10 without spin, by our plane-wave PAW DFT code. That relaxed the cell's atoms again at its volume, to 0.003 eV/Å, and found its force constants by perturbation theory, at 500 eV and Γ. They were interpolated to 4×4×4 wavevectors, with the long-ranged forces of the Born charges. A mode's diffusivity sums its couplings to the others by the heat flux, and we gave that sum's delta function a Gaussian's standard deviation of 1.5 meV, which is four spacings of the lower half of the modes. The modes have Bose–Einstein statistics, and the structure is frozen at every temperature. Anharmonicity, the long free paths of sound waves, any electrons' heat and a film's interfaces are left out.", "known_error": "It usually reads low, and it failed its check on films. For about 55 bulk oxide glasses at room temperature, it gave a median 0.8 of the measured value, and 0.65 to 1.1 for eight in ten. About a quarter of those were measured as diffusivities, which we multiplied by our own heat capacities. For 19 oxide and nitride films the median was 0.8 too, but that range was 0.5 to 1.6, and it predicted the changes between one laboratory's films no better than assuming none. In–Zn and In–Ga–Zn oxides read 0.45 to 0.75, and no oxide of Hf or Zr could be checked. Other temperatures are nearly unchecked, and the cold values can be much lower still, as Si₃N₄'s was at 100 K.", "at_300_k_w_per_m_k": 1.15, "along_x_y_and_z_at_300_k_w_per_m_k": [1.2, 1.19, 1.06], "by_temperature_w_per_m_k": {"100 K": 0.485, "150 K": 0.731, "200 K": 0.915, "250 K": 1.05, "300 K": 1.15, "400 K": 1.28, "500 K": 1.36, "600 K": 1.41}}, "dielectric_response": {"method": "Perturbation theory in r²SCAN+rVV10 by our DFT code, on a shifted 2×2×2 mesh, with the ions' part from the harmonic modes at Γ. One soft mode can dominate that part in a cell.", "known_error": "These weren't themselves checked against measurements. In 356 oxide cells both constants were a median 2% above those of a method in VASP, whose static constant erred by about 25% against measured oxides. That one was 1.6 to 1.8 times too high for five of nine films with much La or Zr, and only 0.4 to 0.6 of the four highest measured constants, those of Nb₂O₅, SrTa₂O₆, LaLuO₃ and a bismuth borate.", "electronic_dielectric_constant": 2.56, "static_dielectric_constant": 6.83, "mean_born_charges_e": {"Al": 2.76, "O": -1.73, "Si": 3.17}}, "run_times": ["r²SCAN+rVV10 relaxation, perturbation theory with a field and Allen–Feldman sums in our DFT code (102 atoms): 436 s on 16 vCPUs (AMD EPYC)."]}